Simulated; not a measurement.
{"series": "A free film of non-polar orthorhombic (Pbcn) ZrO2 with (111) faces, at its crystal's own lattice, bare", "what_changes": "the thickness", "about": "These values are gathered from the members' own records, and the series may have further members that aren't given here. A pair of members is compared in the methods that have both. The methods disagree on it if two put it in opposite orders, each by more than any stated margin, and it's otherwise too close to tell if one is within that margin. Signs are counted likewise. A percentage is null where the mean size is within the margin. Agreement between methods doesn't show that they're right.", "quantities": [{"quantity": "the mean surface energy of its two faces, in J/m²", "methods_and_checks": ["Single points, in VASP unless another code is named, on r²SCAN+rVV10 structures that the learned potential PET-MAD searched, at 0 K with static nuclei. One-shot HSE06 is HSE06's energy and levels on r²SCAN+rVV10's orbitals, without self-consistency. r²SCAN+rVV10's bare surface energies, as means over Wulff shapes, against 17 measured on oxides, nearly all by calorimetry on powders: 28% off on average (our mark is 25%), and 7 are too large in size; the changes between them are 79% off (mark 50%), and 37 of 49 go the right way. This missed our marks. The measurements disagree too: monoclinic ZrO2 has 3.45 J/m² by its heat of solution (Radha et al., 2009), and 1.93 by that of adsorbing water (Drazin and Castro, 2015). r²SCAN+rVV10's shifts of the outer atoms, against 18 from diffraction on TiO2, Al2O3, MgO and ZnO: 64% off on average (our mark is 40%), and 12 are too large in size; 16 of 18 have the right sign. This missed our marks. A search with twice the effort, from another seed, found a lower form, by over 0.02 J/m², in 0 of 40 bare films that keep their phase. The largest gain was 0.00 J/m², or 0% of their mean surface energy. The records give the forms so found, but a film with no such start may have missed as much."], "members": [{"member": "2 layers", "note": "A film that we count as having left this phase is 0.10 J/m² lower in r²SCAN+rVV10. ZrO2's free Pbcn crystal isn't quite a minimum in r²SCAN+rVV10. ", "r²SCAN+rVV10": 1.487, "r²SCAN": 1.288, "PBEsol": 1.204, "LDA": 1.418, "one-shot HSE06": 1.192, "HSE06": 1.191}, {"member": "3 layers", "note": "A film that we count as having left this phase is 0.32 J/m² lower in r²SCAN+rVV10. ZrO2's free Pbcn crystal isn't quite a minimum in r²SCAN+rVV10. Any faces with which it leaves its phase are passed over, so its faces needn't be those that it has at other thicknesses.", "r²SCAN+rVV10": 1.67, "r²SCAN": 1.454, "PBEsol": 1.361, "LDA": 1.598, "one-shot HSE06": 1.367, "HSE06": 1.364}, {"member": "4 layers", "note": "A film that we count as having left this phase is 0.22 J/m² lower in r²SCAN+rVV10. ZrO2's free Pbcn crystal isn't quite a minimum in r²SCAN+rVV10. Any faces with which it leaves its phase are passed over, so its faces needn't be those that it has at other thicknesses.", "r²SCAN+rVV10": 1.535, "r²SCAN": 1.324, "PBEsol": 1.242, "LDA": 1.455, "one-shot HSE06": 1.221}, {"member": "5 layers", "note": "A film that we count as having left this phase is 0.29 J/m² lower in r²SCAN+rVV10. ZrO2's free Pbcn crystal isn't quite a minimum in r²SCAN+rVV10. Any faces with which it leaves its phase are passed over, so its faces needn't be those that it has at other thicknesses.", "r²SCAN+rVV10": 1.534, "r²SCAN": 1.323, "PBEsol": 1.241, "LDA": 1.454, "one-shot HSE06": 1.22}, {"member": "8 layers", "note": "A film that we count as having left this phase is 0.51 J/m² lower in r²SCAN+rVV10. ZrO2's free Pbcn crystal isn't quite a minimum in r²SCAN+rVV10. Any faces with which it leaves its phase are passed over, so its faces needn't be those that it has at other thicknesses.", "r²SCAN+rVV10": 1.536, "r²SCAN": 1.321, "PBEsol": 1.24, "LDA": 1.455, "one-shot HSE06": 1.213}], "agreement": {"margin": 0.02, "all methods": {"on_each_member's_sign": {"agree": 5, "disagree": 0}, "on_each_pair's_order": {"agree": 7, "disagree": 0, "too_close_to_tell": 3}}, "r²SCAN against r²SCAN+rVV10": {"on_each_member's_sign": {"agree": 5, "disagree": 0}, "on_each_pair's_order": {"agree": 7, "disagree": 0, "too_close_to_tell": 3}, "mean_difference": -0.21, "mean_absolute_difference_as_percent_of_the_mean_size": 13.6, "mean_absolute_difference_in_changes_between_members_as_percent_of_their_mean_size": 10.3}, "PBEsol against r²SCAN+rVV10": {"on_each_member's_sign": {"agree": 5, "disagree": 0}, "on_each_pair's_order": {"agree": 7, "disagree": 0, "too_close_to_tell": 3}, "mean_difference": -0.295, "mean_absolute_difference_as_percent_of_the_mean_size": 19.0, "mean_absolute_difference_in_changes_between_members_as_percent_of_their_mean_size": 14.9}, "LDA against r²SCAN+rVV10": {"on_each_member's_sign": {"agree": 5, "disagree": 0}, "on_each_pair's_order": {"agree": 7, "disagree": 0, "too_close_to_tell": 3}, "mean_difference": -0.0764, "mean_absolute_difference_as_percent_of_the_mean_size": 4.9, "mean_absolute_difference_in_changes_between_members_as_percent_of_their_mean_size": 8.7}, "one-shot HSE06 against r²SCAN+rVV10": {"on_each_member's_sign": {"agree": 5, "disagree": 0}, "on_each_pair's_order": {"agree": 7, "disagree": 0, "too_close_to_tell": 3}, "mean_difference": -0.31, "mean_absolute_difference_as_percent_of_the_mean_size": 20.0, "mean_absolute_difference_in_changes_between_members_as_percent_of_their_mean_size": 18.2}, "HSE06 against r²SCAN+rVV10": {"on_each_member's_sign": {"agree": 2, "disagree": 0}, "on_each_pair's_order": {"agree": 1, "disagree": 0}, "mean_difference": -0.301, "mean_absolute_difference_as_percent_of_the_mean_size": 19.1, "mean_absolute_difference_in_changes_between_members_as_percent_of_their_mean_size": 5.5}}}, {"quantity": "the film's energy over the compound's usual crystal, in meV per cation", "methods_and_checks": ["Single points, in VASP unless another code is named, on r²SCAN+rVV10 structures that the learned potential PET-MAD searched, at 0 K with static nuclei. One-shot HSE06 is HSE06's energy and levels on r²SCAN+rVV10's orbitals, without self-consistency. r²SCAN+rVV10's bare surface energies, as means over Wulff shapes, against 17 measured on oxides, nearly all by calorimetry on powders: 28% off on average (our mark is 25%), and 7 are too large in size; the changes between them are 79% off (mark 50%), and 37 of 49 go the right way. This missed our marks. The measurements disagree too: monoclinic ZrO2 has 3.45 J/m² by its heat of solution (Radha et al., 2009), and 1.93 by that of adsorbing water (Drazin and Castro, 2015). r²SCAN+rVV10's shifts of the outer atoms, against 18 from diffraction on TiO2, Al2O3, MgO and ZnO: 64% off on average (our mark is 40%), and 12 are too large in size; 16 of 18 have the right sign. This missed our marks. A search with twice the effort, from another seed, found a lower form, by over 0.02 J/m², in 0 of 40 bare films that keep their phase. The largest gain was 0.00 J/m², or 0% of their mean surface energy. The records give the forms so found, but a film with no such start may have missed as much."], "members": [{"member": "2 layers", "note": "A film that we count as having left this phase is 0.10 J/m² lower in r²SCAN+rVV10. ZrO2's free Pbcn crystal isn't quite a minimum in r²SCAN+rVV10. ", "r²SCAN+rVV10": 1260.7, "r²SCAN": 1095.0, "PBEsol": 1065.3, "LDA": 1265.0, "one-shot HSE06": 1004.8, "HSE06": 1007.8}, {"member": "3 layers", "note": "A film that we count as having left this phase is 0.32 J/m² lower in r²SCAN+rVV10. ZrO2's free Pbcn crystal isn't quite a minimum in r²SCAN+rVV10. Any faces with which it leaves its phase are passed over, so its faces needn't be those that it has at other thicknesses.", "r²SCAN+rVV10": 979.9, "r²SCAN": 854.8, "PBEsol": 842.2, "LDA": 999.4, "one-shot HSE06": 794.0, "HSE06": 796.0}, {"member": "4 layers", "note": "A film that we count as having left this phase is 0.22 J/m² lower in r²SCAN+rVV10. ZrO2's free Pbcn crystal isn't quite a minimum in r²SCAN+rVV10. Any faces with which it leaves its phase are passed over, so its faces needn't be those that it has at other thicknesses.", "r²SCAN+rVV10": 719.7, "r²SCAN": 623.9, "PBEsol": 626.5, "LDA": 745.5, "one-shot HSE06": 567.9}, {"member": "5 layers", "note": "A film that we count as having left this phase is 0.29 J/m² lower in r²SCAN+rVV10. ZrO2's free Pbcn crystal isn't quite a minimum in r²SCAN+rVV10. Any faces with which it leaves its phase are passed over, so its faces needn't be those that it has at other thicknesses.", "r²SCAN+rVV10": 604.1, "r²SCAN": 523.9, "PBEsol": 532.8, "LDA": 635.5, "one-shot HSE06": 475.5}, {"member": "8 layers", "note": "A film that we count as having left this phase is 0.51 J/m² lower in r²SCAN+rVV10. ZrO2's free Pbcn crystal isn't quite a minimum in r²SCAN+rVV10. Any faces with which it leaves its phase are passed over, so its faces needn't be those that it has at other thicknesses.", "r²SCAN+rVV10": 431.2, "r²SCAN": 374.3, "PBEsol": 392.6, "LDA": 471.7, "one-shot HSE06": 336.7}], "agreement": {"margin": 3.0, "all methods": {"on_each_member's_sign": {"agree": 5, "disagree": 0}, "on_each_pair's_order": {"agree": 10, "disagree": 0}}, "r²SCAN against r²SCAN+rVV10": {"on_each_member's_sign": {"agree": 5, "disagree": 0}, "on_each_pair's_order": {"agree": 10, "disagree": 0}, "mean_difference": -105.0, "mean_absolute_difference_as_percent_of_the_mean_size": 13.1, "mean_absolute_difference_in_changes_between_members_as_percent_of_their_mean_size": 12.9}, "PBEsol against r²SCAN+rVV10": {"on_each_member's_sign": {"agree": 5, "disagree": 0}, "on_each_pair's_order": {"agree": 10, "disagree": 0}, "mean_difference": -107.0, "mean_absolute_difference_as_percent_of_the_mean_size": 13.4, "mean_absolute_difference_in_changes_between_members_as_percent_of_their_mean_size": 18.7}, "LDA against r²SCAN+rVV10": {"on_each_member's_sign": {"agree": 5, "disagree": 0}, "on_each_pair's_order": {"agree": 10, "disagree": 0}, "mean_difference": 24.3, "mean_absolute_difference_as_percent_of_the_mean_size": 3.0, "mean_absolute_difference_in_changes_between_members_as_percent_of_their_mean_size": 4.1}, "one-shot HSE06 against r²SCAN+rVV10": {"on_each_member's_sign": {"agree": 5, "disagree": 0}, "on_each_pair's_order": {"agree": 10, "disagree": 0}, "mean_difference": -163.0, "mean_absolute_difference_as_percent_of_the_mean_size": 20.4, "mean_absolute_difference_in_changes_between_members_as_percent_of_their_mean_size": 18.7}, "HSE06 against r²SCAN+rVV10": {"on_each_member's_sign": {"agree": 2, "disagree": 0}, "on_each_pair's_order": {"agree": 1, "disagree": 0}, "mean_difference": -218.0, "mean_absolute_difference_as_percent_of_the_mean_size": 19.5, "mean_absolute_difference_in_changes_between_members_as_percent_of_their_mean_size": 24.6}}}, {"quantity": "the film's gap, in eV", "methods_and_checks": ["Single points, in VASP unless another code is named, on r²SCAN+rVV10 structures that the learned potential PET-MAD searched, at 0 K with static nuclei. One-shot HSE06 is HSE06's energy and levels on r²SCAN+rVV10's orbitals, without self-consistency. The crystals' ionisation energies in HSE06, one-shot or self-consistent, against 9 from photoemission on oxides and GaN: 7% off on average (our mark is 10%), and 3 are too large in size; the changes between them are 71% off (mark 50%), and 24 of 27 go the right way. This missed our marks. A search with twice the effort, from another seed, found a lower form, by over 0.02 J/m², in 0 of 40 bare films that keep their phase. The largest gain was 0.00 J/m², or 0% of their mean surface energy. The records give the forms so found, but a film with no such start may have missed as much. One-shot gaps are wider than self-consistent ones by 10% in TiO2, 32% in CeO2, and within 5% of them in our other compounds that had both."], "members": [{"member": "2 layers", "note": "A film that we count as having left this phase is 0.10 J/m² lower in r²SCAN+rVV10. ZrO2's free Pbcn crystal isn't quite a minimum in r²SCAN+rVV10. ", "r²SCAN+rVV10": 4.44, "one-shot HSE06": 5.62, "HSE06": 5.49}, {"member": "3 layers", "note": "A film that we count as having left this phase is 0.32 J/m² lower in r²SCAN+rVV10. ZrO2's free Pbcn crystal isn't quite a minimum in r²SCAN+rVV10. Any faces with which it leaves its phase are passed over, so its faces needn't be those that it has at other thicknesses.", "r²SCAN+rVV10": 3.89, "one-shot HSE06": 5.09, "HSE06": 4.95}, {"member": "4 layers", "note": "A film that we count as having left this phase is 0.22 J/m² lower in r²SCAN+rVV10. ZrO2's free Pbcn crystal isn't quite a minimum in r²SCAN+rVV10. Any faces with which it leaves its phase are passed over, so its faces needn't be those that it has at other thicknesses.", "r²SCAN+rVV10": 4.44, "one-shot HSE06": 5.66}, {"member": "5 layers", "note": "A film that we count as having left this phase is 0.29 J/m² lower in r²SCAN+rVV10. ZrO2's free Pbcn crystal isn't quite a minimum in r²SCAN+rVV10. Any faces with which it leaves its phase are passed over, so its faces needn't be those that it has at other thicknesses.", "r²SCAN+rVV10": 4.47, "one-shot HSE06": 5.68}, {"member": "8 layers", "note": "A film that we count as having left this phase is 0.51 J/m² lower in r²SCAN+rVV10. ZrO2's free Pbcn crystal isn't quite a minimum in r²SCAN+rVV10. Any faces with which it leaves its phase are passed over, so its faces needn't be those that it has at other thicknesses.", "r²SCAN+rVV10": 4.46, "one-shot HSE06": 5.68}], "agreement": {"margin": 0.05, "all methods": {"on_each_member's_sign": {"agree": 5, "disagree": 0}, "on_each_pair's_order": {"agree": 4, "disagree": 0, "too_close_to_tell": 6}}, "one-shot HSE06 against r²SCAN+rVV10": {"on_each_member's_sign": {"agree": 5, "disagree": 0}, "on_each_pair's_order": {"agree": 4, "disagree": 0, "too_close_to_tell": 6}, "mean_difference": 1.21, "mean_absolute_difference_as_percent_of_the_mean_size": 27.8, "mean_absolute_difference_in_changes_between_members_as_percent_of_their_mean_size": 8.5}, "HSE06 against r²SCAN+rVV10": {"on_each_member's_sign": {"agree": 2, "disagree": 0}, "on_each_pair's_order": {"agree": 1, "disagree": 0}, "mean_difference": 1.05, "mean_absolute_difference_as_percent_of_the_mean_size": 25.3, "mean_absolute_difference_in_changes_between_members_as_percent_of_their_mean_size": 1.8}}}, {"quantity": "the crystal's ionisation energy through the film's faces, as their mean, in eV", "methods_and_checks": ["Single points, in VASP unless another code is named, on r²SCAN+rVV10 structures that the learned potential PET-MAD searched, at 0 K with static nuclei. One-shot HSE06 is HSE06's energy and levels on r²SCAN+rVV10's orbitals, without self-consistency. The crystals' ionisation energies in HSE06, one-shot or self-consistent, against 9 from photoemission on oxides and GaN: 7% off on average (our mark is 10%), and 3 are too large in size; the changes between them are 71% off (mark 50%), and 24 of 27 go the right way. This missed our marks. A search with twice the effort, from another seed, found a lower form, by over 0.02 J/m², in 0 of 40 bare films that keep their phase. The largest gain was 0.00 J/m², or 0% of their mean surface energy. The records give the forms so found, but a film with no such start may have missed as much. One-shot gaps are wider than self-consistent ones by 10% in TiO2, 32% in CeO2, and within 5% of them in our other compounds that had both."], "members": [{"member": "2 layers", "note": "A film that we count as having left this phase is 0.10 J/m² lower in r²SCAN+rVV10. ZrO2's free Pbcn crystal isn't quite a minimum in r²SCAN+rVV10. ", "r²SCAN+rVV10": 7.22, "one-shot HSE06": 7.98, "HSE06": 7.98}, {"member": "3 layers", "note": "A film that we count as having left this phase is 0.32 J/m² lower in r²SCAN+rVV10. ZrO2's free Pbcn crystal isn't quite a minimum in r²SCAN+rVV10. Any faces with which it leaves its phase are passed over, so its faces needn't be those that it has at other thicknesses.", "r²SCAN+rVV10": 7.44, "one-shot HSE06": 8.2, "HSE06": 8.19}, {"member": "4 layers", "note": "A film that we count as having left this phase is 0.22 J/m² lower in r²SCAN+rVV10. ZrO2's free Pbcn crystal isn't quite a minimum in r²SCAN+rVV10. Any faces with which it leaves its phase are passed over, so its faces needn't be those that it has at other thicknesses.", "r²SCAN+rVV10": 7.53, "one-shot HSE06": 8.27}, {"member": "5 layers", "note": "A film that we count as having left this phase is 0.29 J/m² lower in r²SCAN+rVV10. ZrO2's free Pbcn crystal isn't quite a minimum in r²SCAN+rVV10. Any faces with which it leaves its phase are passed over, so its faces needn't be those that it has at other thicknesses.", "r²SCAN+rVV10": 7.53, "one-shot HSE06": 8.28}, {"member": "8 layers", "note": "A film that we count as having left this phase is 0.51 J/m² lower in r²SCAN+rVV10. ZrO2's free Pbcn crystal isn't quite a minimum in r²SCAN+rVV10. Any faces with which it leaves its phase are passed over, so its faces needn't be those that it has at other thicknesses.", "r²SCAN+rVV10": 7.52, "one-shot HSE06": 8.27}], "agreement": {"margin": 0.05, "all methods": {"on_each_member's_sign": {"agree": 5, "disagree": 0}, "on_each_pair's_order": {"agree": 7, "disagree": 0, "too_close_to_tell": 3}}, "one-shot HSE06 against r²SCAN+rVV10": {"on_each_member's_sign": {"agree": 5, "disagree": 0}, "on_each_pair's_order": {"agree": 7, "disagree": 0, "too_close_to_tell": 3}, "mean_difference": 0.752, "mean_absolute_difference_as_percent_of_the_mean_size": 10.1, "mean_absolute_difference_in_changes_between_members_as_percent_of_their_mean_size": 7.0}, "HSE06 against r²SCAN+rVV10": {"on_each_member's_sign": {"agree": 2, "disagree": 0}, "on_each_pair's_order": {"agree": 1, "disagree": 0}, "mean_difference": 0.755, "mean_absolute_difference_as_percent_of_the_mean_size": 10.3, "mean_absolute_difference_in_changes_between_members_as_percent_of_their_mean_size": 4.5}}}, {"quantity": "the mean surface stress, in N/m", "methods_and_checks": ["Single points, in VASP unless another code is named, on r²SCAN+rVV10 structures that the learned potential PET-MAD searched, at 0 K with static nuclei. One-shot HSE06 is HSE06's energy and levels on r²SCAN+rVV10's orbitals, without self-consistency. It hasn't been checked against measurements. A search with twice the effort, from another seed, found a lower form, by over 0.02 J/m², in 0 of 40 bare films that keep their phase. The largest gain was 0.00 J/m², or 0% of their mean surface energy. The records give the forms so found, but a film with no such start may have missed as much."], "members": [{"member": "2 layers", "note": "A film that we count as having left this phase is 0.10 J/m² lower in r²SCAN+rVV10. ZrO2's free Pbcn crystal isn't quite a minimum in r²SCAN+rVV10. ", "r²SCAN+rVV10": 1.9}, {"member": "3 layers", "note": "A film that we count as having left this phase is 0.32 J/m² lower in r²SCAN+rVV10. ZrO2's free Pbcn crystal isn't quite a minimum in r²SCAN+rVV10. Any faces with which it leaves its phase are passed over, so its faces needn't be those that it has at other thicknesses.", "r²SCAN+rVV10": 3.53}, {"member": "4 layers", "note": "A film that we count as having left this phase is 0.22 J/m² lower in r²SCAN+rVV10. ZrO2's free Pbcn crystal isn't quite a minimum in r²SCAN+rVV10. Any faces with which it leaves its phase are passed over, so its faces needn't be those that it has at other thicknesses.", "r²SCAN+rVV10": 1.87}, {"member": "5 layers", "note": "A film that we count as having left this phase is 0.29 J/m² lower in r²SCAN+rVV10. ZrO2's free Pbcn crystal isn't quite a minimum in r²SCAN+rVV10. Any faces with which it leaves its phase are passed over, so its faces needn't be those that it has at other thicknesses.", "r²SCAN+rVV10": 1.9}, {"member": "8 layers", "note": "A film that we count as having left this phase is 0.51 J/m² lower in r²SCAN+rVV10. ZrO2's free Pbcn crystal isn't quite a minimum in r²SCAN+rVV10. Any faces with which it leaves its phase are passed over, so its faces needn't be those that it has at other thicknesses.", "r²SCAN+rVV10": 1.85}]}]}